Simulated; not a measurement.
{"formula": "RbAl(NH2)4", "space_group": "P4/n", "property": "lattice thermal conductivity", "of": {"temperature_K": 300}, "method": {"name": "the phonons' Boltzmann equation with three-phonon, four-phonon and isotope scattering, and wave-like tunnelling between branches, on forces from r²SCAN+rVV10", "program": "The DFT code, phono3py 4.13 and FourPhonon 1.3, with our own scripts for the force constants", "known_error": "In our tests near 300 K, some in PBEsol, crystals that were too anharmonic for this method or had imaginary modes came out at 0.3 to 4 times the measured value."}, "notes": ["Wavevectors q are in the reciprocal axes of the conventional cell.", "The remaining notes are on the crystal's structure and ground state.", "The gap in r²SCAN+rVV10 is typically 20 to 30% too narrow, by our tests."], "caution": "Some of these results are doubtful; see the notes after them.", "values": {"conductivity_W_per_m_K": null}, "structure": {"origin_choice": 2, "cell": {"a": 7.181, "c": 5.164}, "sites": [["Rb", "2c", 0.25, 0.25, 0.232], ["Al", "2a", 0.25, 0.75, 0], ["N", "8g", 0.0788, 0.6523, 0.2308], ["H", "8g", 0.0381, 0.4236, 0.8008], ["H", "8g", 0.0665, 0.7141, 0.4066]], "relaxed_in": "r²SCAN+rVV10", "starting_structure": "a measured one from the Crystallography Open Database"}, "ground_state": {"method": "r²SCAN+rVV10", "program": "dft", "energy_above_hull_meV_per_atom": 0, "magnetic_order": "none"}, "notes_on_the_results": {"notes": ["The conductivity isn't settled, since at 300 K the calculated widths of its phonons are on average 54.8% of their frequencies, counting none as over 100%, and we trust this perturbation theory only up to 8%. Without four-phonon scattering, whose calculated rates are unsure once they are so high, the mean width would be 8.1%. The fitted force constants give no imaginary phonon.", "Much of the heat would pass by tunnelling between modes, which this method overestimates in a crystal of weakly bound layers, chains or molecules. The solution itself came to 1.91 W/(m K), as a mean over directions. That and the figures below may be far off, and count as no values. In our tests, crystals that were too anharmonic mostly came out at 0.4 to 0.9 times their measured conductivities, but CuI at 4 times. The force constants were fitted to the forces in 50 randomly displaced supercells, with Born charges found by perturbation theory with r²SCAN.", "By direction, the solution came to 1.75 W/(m K) in the plane of a and b, and 2.23 along c. The lowest isn't settled, since much of it is tunnelling between modes, which this method overestimates across weakly bound layers or chains.", "The heat capacity is 2.21 MJ/(m³ K). In displacements as large as classical thermal motion's, the cubic forces are 19% of the harmonic ones. The strongest bonds set that figure, which says little of a loosely held atom. Over all the modes, most of which carry little heat, the phonons' widths are on average 54.8% of their frequencies, and would be 8.1% without four-phonon scattering. Four-phonon collisions make 52% of the scattering of those that carry the heat.", "Half of the heat is carried by phonons below 37 cm⁻¹, and nine tenths below 87, in a spectrum that reaches 3548 and whose widest gap runs from 1619 to 3457. Half is carried by free paths of over 5.1 nm, in modes that hold 0.39% of the heat capacity. Half is carried by phonons that are faster than 2.2 km/s, and half by those that live longer than 2.1 ps. These medians follow whichever modes still carry the heat, so more scattering can raise them.", "By frequency, 61% of the heat is carried below 40 cm⁻¹, and from there, in steps of 20 cm⁻¹, the shares are 21, 7, 5 and 3%, with 4% above 120. By branch, counted from the lowest at each wavevector, the first 6 carry 17, 33, 24, 9, 2 and 1%, and the other 78 together 13%.", "These are the 8 modes with the largest shares of the heat on this mesh of 225 wavevectors, each with its number of equivalent wavevectors, its frequency, speed and lifetime, and their joint share: branch 2 at q = (1/5, 0, 0), ×4, 26 cm⁻¹, 3.1 km/s, 7.6 ps, 15.4%; branch 3 at q = (1/5, 0, 0), ×4, 37 cm⁻¹, 3.8 km/s, 3.4 ps, 9.8%; branch 1 at q = (1/5, 0, 0), ×4, 20 cm⁻¹, 2.0 km/s, 8.7 ps, 7.3%; branch 2 at q = (1/5, 0, 1/9), ×8, 31 cm⁻¹, 2.5 km/s, 2.1 ps, 4.3%; branch 3 at q = (1/5, 0, 1/9), ×8, 43 cm⁻¹, 3.0 km/s, 1.4 ps, 4.2%; branch 2 at q = (1/5, 1/5, 1/9), ×8, 34 cm⁻¹, 2.5 km/s, 2.1 ps, 3.8%; branch 2 at q = (1/5, 1/5, 0), ×4, 29 cm⁻¹, 2.6 km/s, 3.5 ps, 3.8%; branch 3 at q = (0, 0, 1/9), ×2, 26 cm⁻¹, 3.2 km/s, 5.0 ps, 3.5%. The modes nearest Γ also stand for the longer waves that the mesh misses, so their shares, and those of the lowest frequencies, depend on the mesh. The four-phonon rates are sampled at random, so the lifetime and share of a mode that is scattered mostly that way can be far off.", "It would be 22% higher without four-phonon scattering, the same with one isotope of each element, and the same by relaxation times. Tunnelling between modes gives 85% of it, or 1.6 W/(m K), which is left out of the shares of the heat above. Our own correction for the longest sound waves, which phono3py's mesh samples poorly, gives 4% of the conductivity. In grains of 100 nm, whose walls scatter every phonon, it is 1.88 W/(m K), or 98% as much. Of the heat in those grains, tunnelling aside, half is carried below 37 cm⁻¹ and nine tenths below 89, and the lowest three branches carry 72%. Tunnelling isn't calculated again for the mean values without four-phonon scattering, with one isotope of each element and in grains, but is held at 1.6 W/(m K).", "By the fitted force constants, the lowest optical mode at Γ is 48 cm⁻¹, moving the atoms mostly along c, with 100% of its kinetic energy on Rb; and the lowest mode of the waves that double the cell, at A, is 37 cm⁻¹, moving the atoms mostly along c, with 95% of its kinetic energy on Rb. Under 40 cm⁻¹ the fit can be off by tens of cm⁻¹, and can hide a weak instability.", "At 300 K its phonons are strongly damped. Heat then also shifts their frequencies, which is left out, and can change the value by a third or more. The widths and the four-phonon share may be too high, and the conductivity too low, since the crystal has stiff bonds, with phonons up to 3548 cm⁻¹, and where such bonds swing, as in a molecular ion, this method can overstate four-phonon scattering. Hydrogen's zero-point motion is large, and its effect on the force constants is left out. In our test, r²SCAN gave LiH 1.5 times its measured conductivity, and NaH 3 times a pressed pellet's.", "A separate calculation of its harmonic spectrum, by frozen waves, found no imaginary mode at its own wavevectors.", "The remaining notes are on the crystal's structure and ground state.", "Its volume ends 10% smaller than in the measured structure from which it began. The calculation leaves out thermal and zero-point expansion."]}, "run_times": {"this_property": ["Drawing of randomly displaced supercells: 2 s on 4 vCPUs (AMD EPYC).", "r²SCAN+rVV10 single point, 54 runs: from 6 s (84 atoms, 4 k-points) to 25 s (140 atoms, 2×2×2 k-mesh) on 16 vCPUs (AMD EPYC), summing to 11 min.", "r²SCAN DFPT permittivity and Born charges with their ground state (28 atoms, 48 k-points, further k-points of its own for the field's response): 11 s on 16 vCPUs (AMD EPYC).", "phono3py and FourPhonon, phonon Boltzmann transport with three-phonon scattering and randomly sampled four-phonon processes, after a fit of force constants to given forces (28 atoms, 225 three-phonon q-points): 4.5 min on 16 vCPUs (AMD EPYC).", "Together these used 4.2 vCPU-hours."]}}